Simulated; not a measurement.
{"formula": "C14H18N4O4S2", "space_group": "P-1", "property": "orbital make-up of the electronic states", "method": {"name": "r²SCAN+rVV10, with Löwdin's projections of the states", "program": "our DFT code", "known_error": "In our tests on 61 crystals, our DFT code and VASP agreed within 0.05 eV on a centre and 1 point on a share nine times in ten, but another choice of orbitals often changes a share by 10 to 60% of itself, and typically moves a centre by 0.1 eV, or by 0.3 for an early metal's d and 0.7 for a metal's p."}, "notes": ["Our DFT code projects the states on free atoms' orbitals, made orthogonal by Löwdin's method, and our own script averages over energy, so counts and shares are approximate.", "A shell's centre is the mean energy of the middle 80% of its filled states, over all its element's atoms, and its marks are the means around their 10% and 90% points. Its count includes its share of the bonds, so a formally empty shell has one too.", "What a shell has below the lowest energy that is counted, as in the 2s bands of N, O and F, is left out, so its count can be short.", "Energies are from the valence-band top, and states are counted down to −12 eV. A shell may have gaps between its marks, so its centre is a mean and needn't be a level. Weight in a distant band can pull a mark far out, and the centre too.", "The shares of the highest filled and the lowest empty state are means over any states that are degenerate with them. Those within 0.3 eV can differ, since a flatter band nearby can outweigh that state.", "The rest of the states lies in shells that aren't named, such as most elements' outer s, or in no orbital, as between the atoms.", "The remaining notes are on the crystal's structure and ground state.", "In a crystal of molecules, the gap in r²SCAN+rVV10 was typically 35 to 45% narrower than by G₀W₀ in our tests."], "structure": {"cell": {"a": 6.162, "b": 7.798, "c": 9.449, "alpha": 80.3, "beta": 80.6, "gamma": 71.28}, "sites": [["C", "2i", 0.0211, 0.1655, 0.0214], ["C", "2i", 0.0584, 0.7681, 0.3381], ["C", "2i", 0.1873, 0.874, 0.9318], ["C", "2i", 0.2064, 0.0411, 0.9542], ["C", "2i", 0.3656, 0.5638, 0.8539], ["C", "2i", 0.3815, 0.7413, 0.8605], ["C", "2i", 0.4095, 0.8183, 0.4437], ["H", "2i", 0.0122, 0.0836, 0.6704], ["H", "2i", 0.0391, 0.2945, 0.0374], ["H", "2i", 0.0767, 0.2973, 0.6494], ["H", "2i", 0.1812, 0.7245, 0.2445], ["H", "2i", 0.1377, 0.3066, 0.2982], ["H", "2i", 0.3111, 0.9623, 0.4259], ["H", "2i", 0.3655, 0.0743, 0.918], ["H", "2i", 0.5145, 0.7722, 0.3447], ["H", "2i", 0.5161, 0.7892, 0.5312], ["O", "2i", 0.0437, 0.7842, 0.6177], ["O", "2i", 0.2657, 0.3599, 0.252], ["N", "2i", 0.3591, 0.4191, 0.8462], ["N", "2i", 0.4316, 0.2186, 0.1958], ["S", "2i", 0.208, 0.6909, 0.495]], "relaxed_in": "r²SCAN+rVV10", "starting_structure": "a measured one from the Crystallography Open Database"}, "values": {"filled_shells": {"C 2p": {"electrons_per_atom": 2.8, "centre_eV": -4.93, "lower_mark_eV": -9.1, "upper_mark_eV": -1.6}, "H 1s": {"electrons_per_atom": 0.6, "centre_eV": -5.56, "lower_mark_eV": -9.4, "upper_mark_eV": -3.3}, "O 2p": {"electrons_per_atom": 4.6, "centre_eV": -3.83, "lower_mark_eV": -8.0, "upper_mark_eV": -0.6}, "N 2p": {"electrons_per_atom": 3.3, "centre_eV": -3.84, "lower_mark_eV": -7.3, "upper_mark_eV": -1.2}, "S 3p": {"electrons_per_atom": 2.7, "centre_eV": -4.58, "lower_mark_eV": -6.7, "upper_mark_eV": -0.6}}, "shares_within_0.3_eV_of_the_valence_band_top_percent": {"C 2p": 40, "O 2p": 33, "N 2p": 16, "S 3p": 8, "H 1s": 1, "the rest": 4}, "shares_within_0.3_eV_of_the_conduction_band_bottom_percent": {"N 2p": 48, "C 2p": 38, "O 2p": 10, "the rest": 3}, "shares_of_the_highest_filled_state_percent": {"C 2p": 48, "O 2p": 27, "N 2p": 24, "S 3p": 1, "the rest": 1}, "shares_of_the_lowest_empty_state_percent": {"N 2p": 47, "C 2p": 39, "O 2p": 10, "the rest": 3}}, "ground_state": {"method": "r²SCAN+rVV10", "program": "our DFT code", "energy_above_hull_meV_per_atom": 343, "magnetic_order": "none"}, "run_times": {"this_property": ["Our DFT code, r²SCAN+rVV10 single point with density of states (42 atoms, 60 k-points, 480-point k-mesh for the density of states): 79 s on 16 vCPUs (AMD EPYC)."]}}